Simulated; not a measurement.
{"formula": "C19H13BrOS", "space_group": "P-1", "property": "band gap", "method": {"name": "HSE06, without phonons or spin–orbit coupling, but for the values that name the coupling", "program": "dft", "known_error": ""}, "notes": ["Coordinates of k are in the reciprocal axes of the conventional cell."], "structure": {"cell": {"a": 9.266, "b": 9.37, "c": 9.723, "alpha": 94.25, "beta": 115.6, "gamma": 106.03}, "sites": [["C", "2i", 0.01, 0.3889, 0.1343], ["C", "2i", 0.0724, 0.9053, 0.8151], ["C", "2i", 0.0788, 0.1563, 0.1745], ["C", "2i", 0.1192, 0.3061, 0.1452], ["C", "2i", 0.1323, 0.8905, 0.4677], ["C", "2i", 0.1374, 0.6747, 0.8572], ["C", "2i", 0.1796, 0.8233, 0.8331], ["C", "2i", 0.1966, 0.0798, 0.1916], ["C", "2i", 0.2159, 0.9398, 0.2341], ["C", "2i", 0.2664, 0.371, 0.1274], ["C", "2i", 0.3357, 0.149, 0.1692], ["C", "2i", 0.3405, 0.3498, 0.6253], ["C", "2i", 0.3502, 0.2856, 0.7519], ["C", "2i", 0.3623, 0.9342, 0.2338], ["C", "2i", 0.3747, 0.293, 0.1364], ["C", "2i", 0.4285, 0.3251, 0.5462], ["C", "2i", 0.4506, 0.1946, 0.7998], ["C", "2i", 0.4579, 0.8311, 0.2769], ["C", "2i", 0.4703, 0.7643, 0.4038], ["H", "2i", 0.0467, 0.5054, 0.1221], ["H", "2i", 0.0394, 0.8205, 0.4975], ["H", "2i", 0.1048, 0.0196, 0.7956], ["H", "2i", 0.1238, 1.0044, 0.4683], ["H", "2i", 0.2193, 0.6089, 0.8657], ["H", "2i", 0.2595, 0.8978, 0.5533], ["H", "2i", 0.2958, 0.8726, 0.8258], ["H", "2i", 0.2917, 0.4851, 0.106], ["H", "2i", 0.2796, 0.3045, 0.8117], ["H", "2i", 0.4032, 0.7851, 0.4665], ["H", "2i", 0.4163, 0.3729, 0.4454], ["H", "2i", 0.4583, 0.143, 0.8979], ["H", "2i", 0.4872, 0.3413, 0.123], ["O", "2i", 0.4347, 0.0601, 0.1909], ["S", "2i", 0.0805, 0.7979, 0.2738], ["Br", "2i", 0.2043, 0.4748, 0.5572]], "relaxed_in": "r²SCAN+rVV10", "starting_structure": "a measured one from the Crystallography Open Database"}, "values": {"band_gap_eV": 3.18, "gap_type": "indirect", "valence_top_at": "zone-boundary point k = (0.5, 0, −0.5)", "conduction_bottom_at": "zone-boundary point k = (0, 0.5, −0.5)", "least_direct_gap_eV": 3.25, "least_direct_gap_at": "zone-boundary point k = (0, 0.5, −0.5)", "band_gap_with_spin_orbit_eV": 3.18}, "ground_state": {"method": "r²SCAN+rVV10", "program": "dft", "energy_above_hull_meV_per_atom": 191, "band_gap_eV": 2.56, "magnetic_order": "none"}, "notes_on_the_results": {"notes": ["Spin–orbit coupling doesn't change the gap in r²SCAN on this structure, and so is taken not to change HSE06's."]}, "run_times": {"this_property": ["HSE06 single point with band energies (70 atoms, 12 k-points, bands at 7 k-points): 46 s on 32 vCPUs (Intel Xeon).", "r²SCAN single point, 2 runs (70 atoms): 20 s (18 k-points) and 64 s (4×4×4 k-mesh) on 16 vCPUs (Intel Xeon).", "r²SCAN single point with band energies, 2 runs (70 atoms, 18 k-points): 38 s (bands at 44 k-points) and 97 s (bands at 80 k-points) on 16 vCPUs (Intel Xeon).", "r²SCAN+SOC single point with band energies (70 atoms, 18 k-points, with a search for the band edges over many further k-points): 50 s on 16 vCPUs (Intel Xeon).", "Together these used 96 vCPU-minutes.", "Of these, the runs added for a study of the band edges with spin–orbit coupling (methods run: r²SCAN, r²SCAN+SOC) used 72 vCPU-minutes.", "A calculation may also rest on runs that weren't added for it."]}}